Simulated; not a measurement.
{"film": "amorphous In–Ga–Zn oxide (In:Ga:Zn = 2:2:1)", "defect": "an added H₂ molecule", "series": "H₂ molecules in amorphous In–Ga–Zn oxide (In:Ga:Zn = 2:2:1), from site to site", "method": "Plane-wave PAW DFT in our DFT code, at the one k-point (¼, ¼, ¼) and at the film's own fixed lattice. r²SCAN found the structures, with the middle of a smooth cutoff at 330 eV in the searches and then at 540 eV. HSE06, DD-PBE0 and HISS are single points at those structures, at 510 eV. DD-PBE0 has 1/ε∞ = 0.278 of exact exchange, by the film's calculated ε∞, and HISS is a double range-separated hybrid. An even number of electrons was relaxed without spin, and then tested for a lower magnetic state in r²SCAN, but in the hybrids only at saddles with a narrow gap. \"HSE06, relaxed\" is no single point, but has each structure converged again in HSE06. At each charge DFT relaxed starting structures about the site, and for a full shell that stayed there a learned potential proposed more. The lowest form at the site was taken, which needn't be the lowest in the cell. Where hops were searched, it then settled, step by step, into any lower minimum that it reaches with its electrons kept, either over less than 0.2 eV or, if that minimum is no hop away, by a way no higher than its lowest hop. Values are for the settled form unless they say otherwise. Only intact H₂ was searched, and a split pair may lie lower. Its turning is treated as a harmonic vibration, which is crude in a wide void. A formation energy has the Fermi level at the conduction edge, counts O from ½O₂ and H from ½H₂ at rest, and has Kumagai and Oba's correction for a charge's images. A level (q/q′) is the Fermi level at which those charges tie. Levels are counted from the same method's conduction edge in the perfect cell, with its atoms at rest, so a negative one is in the gap and a positive one in the band. That edge is at Γ, from a 2×2×2 mesh. Electrons that spread over more than a quarter of the atoms are the band's, and give no value. Atoms' shares and charges, lengths and harmonic wavenumbers are r²SCAN's. A free energy adds the ideal gas and three modes for each atom that comes or goes, and no other change in the film's vibrations or edges. To see whether the glass itself had relaxed, each full shell's form was undone, with any missing O put back in the best of up to 25 holes. A form one hop away wasn't, and may include such a gain. It's the end of one of the lowest few hops, and others may end lower. In, Ga and Zn count as bonded to O within 2.65, 2.35 and 2.5 Å, and to H within 2.45, 2.2 and 2.25. A bond to O is broken or made if it passes that by 0.15 Å on both sides. Coordinates are in Å from the O, the vacant site, the H or the middle of two H.", "film's_making": "The film is modelled by 8 cubic, periodic and stoichiometric cells of 168 atoms, with no surface and no hydrogen of their own. A learned potential cooled each from a melt, at 10 K/ps from 1,900 to 700 K, at no pressure. r²SCAN relaxed the cells to zero pressure, though a cube keeps a shear stress of about 1 GPa, and aged them: it put a vacancy (neutral, and +2) or a proton at each O, or a hydride beside each metal atom, relaxed, undid that and relaxed again, and kept any form that was over 0.04 eV lower with no O–O or metal–metal bond. A wider search can still find lower ones. A sputtered or ALD film isn't made so, and its structure may differ.", "known_errors": "At 34 sites r²SCAN's search was repeated with twice the effort and another seed. Of their 60 forms, 49 kept their energy within 0.05 eV. Seven came out lower, by up to 0.4 eV (about 30% of r²SCAN's gap), and four higher, by up to 0.75. Forms in five compositions were relaxed again in cells eight times as large, in r²SCAN at the lower cutoff and with no new search. Some bare vacancies then gave their electrons to the band, and fell by 0.4 to 1.5 eV (30% of r²SCAN's gap or more), so the small cell can hold forms that a film wouldn't. They were all three neutral ones whose filled level lay within 0.3 eV of the conduction edge, three of 13 from there to 0.7, and seven of nine at +1 within 0.6, but none of 13 deeper forms. With electrons kept at the defect, 39 levels moved by 0.05 eV (root mean square; 4% of that gap), and 81 formation energies by 0.06, but 20 others, in which more than five atoms move over 0.5 Å, by 0.18 (15%). At the same structures, 16 r²SCAN levels differed in VASP by 0.04 eV, and 40 formation energies by 0.07 (root mean squares; 3 and 5% of the gap). From each method's conduction edge, 29 levels lay on average 0.57 eV higher in r²SCAN than in the RPA with G₀W₀'s edge, and 0.40 higher in HSE06 (19 and 14% of G₀W₀'s gap). DD-PBE0's and HISS's differed from the RPA's by 2 and 5% of it (root mean squares), though their gaps are 17% wider.", "lab_check": "We found no measured energy of H₂ in such a film, so that is unchecked. In crystalline ZnO, r²SCAN's harmonic H–H stretch was 1.4% under the one that measured lines imply.", "cell": {"atoms": "In28 Ga28 Zn14 O98", "side_Å": 12.98, "film's_density_g/cm³": 5.88}, "site": "cell 8, site 142, an O that was chosen beside its cell's widest void", "cell's_gap_eV": {"r²SCAN": 1.27, "HSE06": 2.41, "DD-PBE0": 3.39, "HISS": 3.33, "HSE06, relaxed": 2.46}, "charges": [{"charge": "0", "starting_structures": "33, of which 1 went to another place or bonding", "hydrogen_is": "H₂", "hydrogen": [{"nearest_O_Å": 2.314, "other_H_Å": 0.748, "Bader_charge_e": 0.0}, {"nearest_O_Å": 2.278, "other_H_Å": 0.748, "Bader_charge_e": -0.01}], "from_the_chosen_site_Å": 2.55, "film's_change": {"furthest_move": "O by 0.07 Å"}, "atoms_within_3.5_Å_xyz": "H -0.24 0.22 -0.19; H 0.24 -0.22 0.19; O 2.21 -0.75 1.19; O -0.51 1.65 -1.99; O -2.46 0.65 0.74; O -1.70 -2.13 -0.61; Ga 1.89 0.92 1.87; Zn 2.69 -1.03 -0.68; O 1.45 -1.27 -2.26; O -0.25 -2.30 1.93; In 1.32 0.89 -2.62; O 1.79 2.39 0.75; In 0.24 3.04 -0.59; Ga -2.93 -1.05 0.20; O 0.39 1.05 2.96; In -0.31 -2.44 -2.25; In -1.75 1.24 2.68; O 3.08 0.74 -1.42", "H's_wavenumbers_cm⁻¹": [4294, 547, 491, 445, 371, 310], "formation_energy_eV": {"r²SCAN": 0.12, "HSE06": 0.24, "DD-PBE0": 0.23, "HISS": 0.19, "HSE06, relaxed": 0.24}, "to_add_for_a_free_energy_eV": {"for its H, against 0.05 bar of H₂": {"100 °C": 0.6, "250 °C": 0.81, "400 °C": 1.02}}}], "note_on_the_runs": "A run of rough relaxations has up to four, with the time of all and the steps of the longest.", "run_times": ["rough r²SCAN relaxations of a search, in our DFT code, 11 runs (168 to 170 atoms): 38 to 485 s each on 8 vCPUs (AMD EPYC).", "relaxations with a learned potential, and not DFT (170 atoms): 7 s on one shared H100.", "r²SCAN relaxation and single point, in our DFT code, 2 runs (168 to 170 atoms): 204 to 259 s each on 8 vCPUs (AMD EPYC).", "single points in HSE06, DD-PBE0, HISS, with the search for lower states, in our DFT code, 2 runs (168 to 170 atoms): 40 to 41 s each on one H200.", "HSE06 relaxation and single point, in our DFT code, 2 runs (168 to 170 atoms): 25 to 28 s each on one H200.", "r²SCAN force constants by finite differences, in our DFT code (170 atoms): 398 s on 8 vCPUs (AMD EPYC).", "the molecule H₂ in each method, in our DFT code (2 atoms): 50 s on one H200.", "single points in r²SCAN, HSE06, DD-PBE0, HISS, with the search for lower states, in our DFT code (168 atoms): 121 s on one H200.", "single points in HSE06, with the search for lower states, in our DFT code (168 atoms): 41 s on one H200."]}